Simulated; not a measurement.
{"formula": "Nb3V5", "space_group": "Cmmm", "property": "orbital make-up of the electronic states", "method": {"name": "r²SCAN, with Löwdin's projections of the states", "program": "our DFT code", "known_error": "In our tests on 61 crystals, our DFT code and VASP agreed within 0.05 eV on a centre and 1 point on a share nine times in ten, but another choice of orbitals often changes a share by 10 to 60% of itself, and typically moves a centre by 0.1 eV, or by 0.3 for an early metal's d and 0.7 for a metal's p."}, "notes": ["Our DFT code projects the states on free atoms' orbitals, made orthogonal by Löwdin's method, and our own script averages over energy, so counts and shares are approximate.", "A shell's centre is the mean energy of the middle 80% of its filled states, over all its element's atoms, and its marks are the means around their 10% and 90% points. Its count includes its share of the bonds, so a formally empty shell has one too.", "Energies are from the Fermi level, and states are counted down to −17 eV. A shell may have gaps between its marks, so its centre is a mean and needn't be a level. Weight in a distant band can pull a mark far out, and the centre too.", "Densities of states are of both spins, and are converged to about 5%, except beside narrow peaks and in dips. Those at the Fermi level are averaged over about 0.1 eV, so beside a steep edge they take in its tail.", "The rest of the states lies in shells that aren't named, such as most elements' outer s, or in no orbital, as between the atoms. Most metals' empty p shells aren't projected on, so their neighbours' counts and shares take in part of that weight."], "caution": "The crystal's structure or ground state is in some doubt; see the notes after the results.", "values": {"filled_shells": {"Nb 4d": {"electrons_per_atom": 4.3, "centre_eV": -1.82, "lower_mark_eV": -3.4, "upper_mark_eV": -0.4}, "V 3d": {"electrons_per_atom": 4.0, "centre_eV": -1.39, "lower_mark_eV": -2.9, "upper_mark_eV": -0.3}}, "states_at_the_fermi_level_per_eV_per_atom": 1.22, "mean_states_per_eV_per_atom_in_ranges_from_the_fermi_level": {"−1.5 to 0 eV": 1.57, "−0.3 to 0 eV": 1.42, "0 to 0.3 eV": 1.11, "0 to 1.5 eV": 0.75}, "shares_at_the_fermi_level_percent": {"V 3d": 58, "Nb 4d": 28, "the rest": 14}, "states_at_the_fermi_level_per_eV_per_atom_of_its_element": {"Nb 4d": 0.91, "V 3d": 1.13}}, "structure": {"cell": {"a": 3.163, "b": 4.452, "c": 17.22}, "sites": [["Nb", "2a", 0, 0, 0], ["Nb", "4l", 0, 0.5, 0.1455], ["V", "2d", 0, 0, 0.5], ["V", "4k", 0, 0, 0.2759], ["V", "4l", 0, 0.5, 0.3875]], "relaxed_in": "r²SCAN", "starting_structure": "a calculated one from the Alexandria database"}, "ground_state": {"method": "r²SCAN", "program": "our DFT code", "energy_above_hull_meV_per_atom": 86, "magnetic_order": "antiferromagnetic", "kind_of_order_is_decided_in_this_method": false}, "notes_on_the_results": {"notes": ["Within 1.5 eV of the Fermi level the density of states, per eV and atom and averaged over about 0.1 eV, is highest (1.74) at −0.70 eV. It stays above half of that from −1.88 to +0.47 eV, which reaches beyond those 1.5 eV. Within 1.5 eV of the Fermi level it is lowest (0.49) at +0.95 eV.", "The remaining notes are on the crystal's structure and ground state.", "The magnetic order is undecided, since the lowest states are too close to rank with confidence. DFT often gives a metal weak moments that the real one lacks, so this one's may not be real."]}, "run_times": {"this_property": ["Our DFT code, r²SCAN single point with density of states (16 atoms, 273 k-points, 1,248-point k-mesh for the density of states, spin-polarised): 3.1 min on 16 vCPUs (Intel Xeon)."]}}